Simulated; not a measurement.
{"formula": "Cd4Te3S", "space_group": "Pmm2", "property": "self-trapping of a carrier as a small polaron", "of": {"carrier": "electron"}, "method": {"name": "r²SCAN+rVV10 supercell at one k-point, searched from several distortions in PBEsol, with the carrier's self-interaction avoided by taking its energy from an orbital of the distorted, neutral cell and its forces from a run with a twentieth of it", "program": "VASP 6.6.1, with our DFT code for the permittivities", "known_error": "In 34 cases in oxides and halides, of which only three were free holes, it agreed with measurement on whether a carrier traps itself."}, "notes": ["A starting distortion around a single atom was calculated for Cd, and for no other element.", "Only a few of the crystal's bonds and sites were distorted, so a trap elsewhere isn't ruled out.", "The values leave out spin–orbit coupling.", "The remaining notes are on the crystal's structure and ground state.", "Without spin–orbit coupling, a narrow gap in r²SCAN+rVV10 of a compound of Sb, Te, Hg or Tl can be too wide as well as too narrow.", "With spin–orbit coupling a gap in r²SCAN+rVV10 is usually too narrow, so it needn't be nearer the real one than the gap without."], "caution": "The crystal's structure or ground state is in some doubt; see the notes after the results.", "structure": {"cell": {"a": 4.493, "b": 9.017, "c": 6.305}, "sites": [["Cd", "1a", 0, 0, 0], ["Cd", "1b", 0, 0.5, 0.0561], ["Cd", "2h", 0.5, 0.2697, 0.4989], ["Te", "1c", 0.5, 0, 0.2673], ["Te", "2g", 0, 0.2628, 0.7653], ["S", "1d", 0.5, 0.5, 0.2623]], "relaxed_in": "r²SCAN+rVV10", "starting_structure": "a calculated one, made by putting other elements into a structure from the Materials Project or the Crystallography Open Database and relaxing it with the learned potential PET-OMat"}, "values": {"trapping_energy_eV": 0.0}, "ground_state": {"method": "r²SCAN+rVV10", "program": "our DFT code", "energy_above_hull_meV_per_atom": 21, "magnetic_order": "none"}, "notes_on_the_results": {"notes": ["The supercell has 48 atoms, and its images lie 11.0 Å apart. In that cell, at one mean-value k-point, away from Γ, VASP relaxed four starting distortions with PBEsol, in which none bound the electron, and then the likeliest of them with r²SCAN+rVV10. In r²SCAN+rVV10, at that k-point, the undistorted cell's lowest empty orbital is 45% on Cd, 36% on Te and 20% on S, counting only what lies within spheres about the atoms, which would miss much of it if it is s-like.", "No self-trapped electron was found. From the likeliest starting structure it spread too far to count as localised in both functionals, even when the forces that it exerts on the atoms were artificially increased. So the trapping energy is given as 0. A large polaron, wider than the cell, isn't ruled out.", "The remaining notes are on the crystal's structure and ground state.", "Another structure of this formula, one from Alexandria in space group Pmn2_1, lies 7 meV per atom below the crystal."]}, "run_times": {"this_property": ["Our DFT code, r²SCAN single point, 2 runs (8 atoms): 12 s (140 k-points) and 21 s (36 k-points) on 4 vCPUs (AMD EPYC).", "Our DFT code, r²SCAN single point with band energies, 3 runs (8 atoms, 96 k-points): from 11 s (bands at 4 k-points) to 65 s (bands at 108 k-points) on 4 vCPUs, summing to 2.0 min.", "Our DFT code, r²SCAN DFPT Γ-point phonons, permittivity and Born charges with their ground state (8 atoms, 96 k-points, 350-point k-mesh for the density and further k-points of its own for the field's response): 9.9 min on 4 vCPUs (Intel Xeon Platinum 8488C).", "pydefect, finite-size charge corrections: 2 s on 4 vCPUs (AMD EPYC)."]}}